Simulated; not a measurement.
{"formula": "RhPdBi2", "space_group": "P-3m1", "property": "Bader charges", "method": {"name": "r²SCAN, with Bader's analysis of the density", "program": "our DFT code", "known_error": "In our tests on over 100 crystals, our DFT code's and VASP's mean charges of an element differed by 0.01 e in the median, and by about 0.3 e at most, in perchlorates, where our DFT code's match a calculation with all the electrons."}, "notes": ["A Bader charge is not an oxidation state: in a salt it's usually smaller, and in an alloy it also counts how the atoms share the space.", "Our own script averages the atoms' charges, and gives any maximum of the density on a bond between two like atoms of a non-metal or metalloid to those atoms.", "Electrons between the atoms, as in an electride, count as an atom's unless the density has a maximum there.", "The values leave out spin–orbit coupling."], "values": {"mean_charges_e": {"Rh": -0.5, "Pd": -0.39, "Bi": 0.44}, "mean_basin_volumes_Å3": {"Rh": 19.2, "Pd": 19.5, "Bi": 24.4}}, "structure": {"cell": {"a": 4.222, "c": 5.662}, "sites": [["Rh", "1a", 0, 0, 0], ["Pd", "1b", 0, 0, 0.5], ["Bi", "2d", "1/3", "2/3", 0.2381]], "relaxed_in": "r²SCAN", "starting_structure": "a calculated one from the Open Quantum Materials Database"}, "ground_state": {"method": "r²SCAN", "program": "our DFT code", "energy_above_hull_meV_per_atom": 12, "magnetic_order": "none"}, "run_times": {"this_property": ["Our DFT code, r²SCAN single point with Bader charges (4 atoms, 2,916 k-points): 23 s on 4 vCPUs (AMD EPYC)."]}}